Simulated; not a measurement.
{"formula": "Tl2PbNpS4", "space_group": "P2/m", "property": "relaxed structure and formation energy", "method": {"name": "r²SCAN+rVV10", "program": "dft", "known_error": "On compounds of Pa to Cm in our tests, with or without rVV10, it missed over 50 measured formation enthalpies by 0.07 to 0.08 eV per atom and 147 volumes by 2.2% on average."}, "notes": ["A learned potential took the relaxation's first steps, and DFT finished it. No distortion of lower symmetry was looked for, except any that an order of spins or orbitals brings, so the crystal may be unstable against one.", "The values with spin–orbit coupling rest on a further run, with no atom moved and the spins started along c. All the others leave it out. With Pa to Cm we haven't tested the coupling's effect on the formation energy against measurement, and it can differ much between functionals and between programs.", "The hull is built from a list of measured and predicted phases of these elements, in the same method. Most of those were relaxed by a learned potential and then loosely by DFT, which in a few left the potential's cell as it was.", "In our tests the cohesive energies of Th to Cm missed by up to 1 eV per atom.", "Without spin–orbit coupling, which lowers free atoms of Tl, Pb, Bi and Po, the cohesive energy is too high.", "A label such as Tl1 counts that element's sites, in the structure's order.", "The formation energy is relative to hcp Tl, fcc Pb, α-Np and orthorhombic S₈.", "Our list of phases has no other structure of this formula, so none was compared.", "A partly filled 5f shell has several states in r²SCAN, and a calculation can end in one that is up to 0.1 eV per atom above the lowest, with another gap and another ranking of the magnetic orders.", "The moments on neptunium are the spins alone, without the orbital moment, which opposes the spin and is usually as large or larger. The real moments on neptunium, and their order, may be quite different, or they may vanish.", "Neptunium has no stable isotope, so this crystal is radioactive.", "r²SCAN+rVV10 can choose the wrong magnetic order, or give one to a crystal that really has none."], "values": {"formation_energy_eV_per_atom": -1.047, "energy_above_hull_meV_per_atom": 9, "cohesive_energy_eV_per_atom": 4.18, "band_gap_eV": 0.47, "gap_is_direct": false, "least_direct_gap_eV": 0.75, "density_g_per_cm3": 7.5, "volume_Å3_per_atom": 27.17, "magnetic_order": "antiferromagnetic", "kind_of_order_is_decided_in_this_method": true, "net_moment_μB_per_formula_unit": 0.0, "formation_energy_with_spin_orbit_eV_per_atom": -0.972, "band_gap_with_spin_orbit_eV": 0.45, "dimensions_of_bonding": 3, "is_polar": false, "nearest_neighbours_Å": {"Np–S": 2.66, "Pb–S": 2.93, "Tl–S": 3.12}, "neighbours": {"Tl1": "6 S (4 at 3.29 and 2 at 3.36 Å) [TlS₆ octahedron, angles 77 to 103°]", "Tl2": "6 S (2 at 3.12 and 4 at 3.14 Å) [TlS₆ octahedron, angles 76 to 104°]", "Pb": "6 S at 2.93 Å [PbS₆ octahedron, angles 81 to 99°]", "Np": "6 S (2 at 2.66 and 4 at 2.76 Å) [NpS₆ octahedron, angles 84 to 96°]", "S1": "1 Np at 2.66 Å, 2 Pb at 2.93 Å and 3 Tl (2 at 3.14 and 1 at 3.36 Å)", "S2": "2 Np at 2.76 Å, 1 Pb at 2.93 Å and 3 Tl (1 at 3.12 and 2 at 3.29 Å)"}, "lowest_mixture_of_other_formulas": [{"formula": "Tl4NpS4", "space_group": "C2/m", "share_of_atoms": 0.562, "formation_energy_eV_per_atom": -0.96, "structure_is_from": "Alexandria"}, {"formula": "PbS", "space_group": "Fm-3m", "share_of_atoms": 0.25, "formation_energy_eV_per_atom": -0.671}, {"formula": "Np3S5", "space_group": "Pnma", "share_of_atoms": 0.125, "formation_energy_eV_per_atom": -2.07, "structure_is_from": "the Materials Project"}, {"formula": "NpS3", "space_group": "P2_1/m", "share_of_atoms": 0.062, "formation_energy_eV_per_atom": -1.421, "structure_is_by_analogy": true}], "energy_above_that_mixture_meV_per_atom": 9}, "structure": {"cell": {"a": 7.217, "b": 4.11, "c": 7.683, "beta": 107.52}, "sites": [["Tl", "1a", 0, 0, 0], ["Tl", "1e", 0.5, 0.5, 0], ["Pb", "1f", 0, 0.5, 0.5], ["Np", "1g", 0.5, 0, 0.5], ["S", "2m", 0.2649, 0, 0.7081], ["S", "2n", 0.2851, 0.5, 0.297]], "relaxed_in": "r²SCAN+rVV10", "before_relaxation": {"source": "a calculated one from the Alexandria database", "space_group": "P2/m", "cell": {"a": 7.285, "b": 4.14, "c": 7.764, "beta": 107.67}, "sites": [["Tl", "1a", 0, 0, 0], ["Tl", "1e", 0.5, 0.5, 0], ["Pb", "1f", 0, 0.5, 0.5], ["Np", "1g", 0.5, 0, 0.5], ["S", "2m", 0.2665, 0, 0.7055], ["S", "2n", 0.2895, 0.5, 0.3016]]}}, "notes_on_the_results": {"notes": ["Through its 6 S, Tl1 shares edges with 6 Tl, 4 Pb and 2 Np, and corners with 6 Np. Through its 6 S, Tl2 shares edges with 6 Tl, 2 Pb and 4 Np, and corners with 6 Pb. Through its 6 S, Pb shares edges with 6 Tl, 2 Pb and 4 Np, and corners with 6 Tl. Through its 6 S, Np shares edges with 6 Tl, 4 Pb and 2 Np, and corners with 6 Tl.", "Its gap is called direct or indirect in the zone of the magnetic cell, which is twice as large as the crystal's primitive cell and folds its bands. r²SCAN puts the filled 5f levels of neptunium too high and the empty ones too low, so the real gap may be much wider than r²SCAN's.", "Spin–orbit coupling changes the gap by at most a third, and on average narrows the direct gaps by under a third of the least one, so the bands are taken not to be inverted by it."]}, "run_times": {"relaxation_and_ground_state": ["The learned potential PET-OMat, first guess at the structure, which DFT may not use (8 atoms): 8 s on 4 vCPUs (Intel Xeon).", "r²SCAN+rVV10 single point, 6 runs (8 atoms): from 28 s (96 k-points, light settings) to 2.6 min (96 k-points, spin-polarised, light settings) on 4 vCPUs (Intel Xeon), summing to 10 min.", "r²SCAN+rVV10 single point, 8 runs (spin-polarised): from 18 s to 2.1 min (both of those: 16 atoms, 48 k-points, light settings) on 16 vCPUs, summing to 6.5 min.", "r²SCAN+rVV10 relaxation, 4 runs (spin-polarised): from 45 s (8 atoms, 200 k-points, 2 steps) to 2.8 min (16 atoms, 100 k-points, 2 steps) on 16 vCPUs, summing to 7.6 min.", "r²SCAN+rVV10 single point with band energies, 3 runs (16 atoms, spin-polarised): from 27 s (30 k-points, bands at 12 k-points) to 3.0 min (100 k-points, bands at 116 k-points) on 16 vCPUs, summing to 4.2 min.", "r²SCAN+rVV10+SOC single point with band energies, 2 runs (16 atoms, 30 k-points): 9.1 min (bands at 12 k-points) and 14 min (with a search for the band edges over many further k-points) on 16 vCPUs.", "Together these used 12 vCPU-hours."]}}